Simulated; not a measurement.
{"formula": "Ge3Se4", "space_group": "C2/m", "property": "electric field gradients and quadrupole couplings", "method": {"name": "r²SCAN", "program": "dft", "known_error": "In our tests on 74 crystals, 83 quadrupole couplings of various elements lay typically 10% from the measured ones, and within 25% four times in five, though small ones can be far off."}, "notes": ["The gradients are for atoms at rest. Vzz is the tensor's principal value of largest size. A coupling is the size of eQVzz/h, for the isotope's tabulated quadrupole moment Q (Stone, IAEA, INDC(NDS)-0833, 2021). A site's number counts its element's sites in the structure's order."], "caution": "Some of these results are doubtful; see the notes after them.", "structure": {"cell": {"a": 14.49, "b": 3.759, "c": 6.601, "beta": 116.31}, "sites": [["Ge", "2a", 0, 0, 0], ["Ge", "4i", 0.261, 0, 0.2813], ["Se", "4i", 0.126, 0, 0.4556], ["Se", "4i", 0.3742, 0, 0.0332]], "relaxed_in": "r²SCAN", "starting_structure": "a calculated one from the Alexandria database"}, "values": {"sites": {"Ge1": {"Vzz_1e21_V_per_m2": 3.92, "asymmetry": 0.04, "Vzz_axis": "at 84° to its shortest bond (to Se)", "isotope": "73Ge", "quadrupole_coupling_size_MHz": 18.6, "highest_NQR_line_MHz": 3.1}, "Ge2": {"Vzz_1e21_V_per_m2": 1.39, "asymmetry": 0.47, "Vzz_axis": "along a", "isotope": "73Ge", "quadrupole_coupling_size_MHz": 6.58, "highest_NQR_line_MHz": 1.08}, "Se1": {"Vzz_1e21_V_per_m2": 12.4, "asymmetry": 0.51}, "Se2": {"Vzz_1e21_V_per_m2": -13.6, "asymmetry": 0.01}}}, "ground_state": {"method": "r²SCAN", "program": "dft", "energy_above_hull_meV_per_atom": 133, "magnetic_order": "none"}, "notes_on_the_results": {"notes": ["By Löwdin's projections, Ge1's p orbital along the axis of Vzz holds 0.66 electrons, and the two across it 0.70 each on average; Ge2's p orbital along the axis of Vzz holds 0.67 electrons, and the two across it 0.69 each on average. These counts move charge from anions to cations, so they compare only between sites with like neighbours, and to about 0.03 electron. In our tests an imbalance of under 0.2 electron followed the gradient poorly.", "At Se1 and Se2, a coarser mesh of k-points may change the gradient by up to a quarter, or by 0.04 × 10²¹ V/m² where it is small."]}, "run_times": {"this_property": ["r²SCAN single point with electric field gradients, 2 runs (7 atoms): 8 s (1,296 k-points) and 24 s (3,024 k-points) on 16 vCPUs (AMD EPYC).", "r²SCAN single point (7 atoms, 648 k-points): 12 s on 16 vCPUs (AMD EPYC).", "Together these used 12 vCPU-minutes."]}}